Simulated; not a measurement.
{"formula": "ZnAl", "space_group": "R-3m", "property": "orbital make-up of the electronic states", "method": {"name": "r²SCAN, with Löwdin's projections of the states", "program": "our DFT code", "known_error": "In our tests on 61 crystals, our DFT code and VASP agreed within 0.05 eV on a centre and 1 point on a share nine times in ten, but another choice of orbitals often changes a share by 10 to 60% of itself, and typically moves a centre by 0.1 eV, or by 0.3 for an early metal's d and 0.7 for a metal's p."}, "notes": ["Our DFT code projects the states on free atoms' orbitals, made orthogonal by Löwdin's method, and our own script averages over energy, so counts and shares are approximate.", "A shell's centre is the mean energy of the middle 80% of its filled states, over all its element's atoms, and its marks are the means around their 10% and 90% points. Its count includes its share of the bonds, so a formally empty shell has one too.", "In our tests against measurement (in arXiv:1505.05245 and arXiv:2007.11150), r²SCAN put the d states of Zn and Cd 1.6 to 3.2 eV too high.", "Energies are from the Fermi level, and states are counted down to −17 eV. A shell may have gaps between its marks, so its centre is a mean and needn't be a level. Weight in a distant band can pull a mark far out, and the centre too.", "Densities of states are of both spins, and are converged to about 5%, except beside narrow peaks and in dips. Those at the Fermi level are averaged over about 0.1 eV, so beside a steep edge they take in its tail."], "caution": "Some of these results are doubtful; see the notes after them.", "structure": {"cell": {"a": 2.821, "c": 13.287}, "sites": [["Zn", "3a", 0, 0, 0], ["Al", "3b", 0, 0, 0.5]], "relaxed_in": "r²SCAN", "starting_structure": "a calculated one from the Alexandria database"}, "values": {"filled_shells": {"Zn 3d": {"electrons_per_atom": 9.9, "centre_eV": -8.0, "lower_mark_eV": -8.4, "upper_mark_eV": -7.5}, "Al 3p": {"electrons_per_atom": 2.6, "centre_eV": -4.59, "lower_mark_eV": -9.0, "upper_mark_eV": -1.0}}, "states_at_the_fermi_level_per_eV_per_atom": 0.29, "mean_states_per_eV_per_atom_in_ranges_from_the_fermi_level": {"−1.5 to 0 eV": 0.29, "−0.3 to 0 eV": 0.29, "0 to 0.3 eV": 0.31, "0 to 1.5 eV": 0.32}, "shares_at_the_fermi_level_percent": {"Al 3p": 41, "Zn 3d": 2, "the rest": 57}, "states_at_the_fermi_level_per_eV_per_atom_of_its_element": {"Zn 3d": 0.011, "Al 3p": 0.23}}, "ground_state": {"method": "r²SCAN", "program": "our DFT code", "energy_above_hull_meV_per_atom": 30, "magnetic_order": "none"}, "notes_on_the_results": {"notes": ["Within 1.5 eV of the Fermi level the density of states, per eV and atom and averaged over about 0.1 eV, is highest (0.36) at the upper end of that range. Within 1.5 eV of the Fermi level it is lowest (0.28) at +1.10 eV.", "The rest of the states lies in shells that aren't named, such as most elements' outer s, or in no orbital, as between the atoms. At the Fermi level it is so large that the named shells are a poor description. Most metals' empty p shells aren't projected on, so their neighbours' counts and shares take in part of that weight.", "The remaining notes are on the crystal's structure and ground state.", "Another structure of this formula, one from Alexandria in space group R-3m too but with its atoms arranged differently, lies 6 meV per atom below the crystal."]}, "run_times": {"this_property": ["Our DFT code, r²SCAN single point with density of states (2 atoms, 15×15×15 k-mesh, 27×27×27 k-mesh for the density of states): 20 s on 4 vCPUs (Intel Xeon)."]}}